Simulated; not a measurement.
{"conductor": "Ta (bcc)", "space_group": "Im-3m (229)", "shape": "a free-standing (110) film", "atoms_in_the_bare_cut's_repeat": "Ta10", "nominal_thickness_nm_at_r²SCAN's_lattice": 2.34, "series": ["The (110) films of Ta (bcc)"], "about": "The ballistic conductance counts the channels that are open along the current, with the atoms at rest. It's the most that this perfect periodic structure could pass, with ideal contacts, and isn't a resistivity: a real line conducts far less once it's longer than a mean free path, and roughness can scatter its surface's states most.", "method": "Plane-wave PAW DFT in VASP, in r²SCAN, PBEsol, RPBE and PBEsol+SOC, at 450 eV, with the datasets Ta_pv, about 15 Å of vacuum and no dipole correction. The structure is r²SCAN's, and in PBEsol and RPBE it's scaled evenly to that method's own bulk volume, without being relaxed again. PBEsol+SOC adds spin–orbit coupling to PBEsol's converged potential, without further self-consistency. The self-consistent run, which gives the work function, has a Gaussian smearing of 0.06 eV, and k-points that span 60 Å or more. In its fixed potential we took the bands and their slopes at 2464 k-points in r²SCAN, on a mesh that is 3 times as fine near the Fermi level. Our own script then continued each level linearly across its cell of that mesh, found the chemical potential at 300 K, and averaged the number of open channels over the electrons' energies. The bulk's values are calculated likewise, along the same direction. The nominal thickness is that of a layer that holds the conductor's atoms at the bulk's mean volume for an atom. The excess energy is at 0 K, over as much of the bulk crystal as its atoms make. 1 fΩ m² is 10⁻¹⁵ Ω m², and one quantum is 77.5 µS.", "structure_found_by": "It's a flat cut through the crystal. It keeps r²SCAN's bulk lattice along its plane, in the shortest repeat. PBEsol relaxed all its atoms, both as cut and from a shaken start with no symmetry. The shaken one ended no lower, to within 5 meV, so r²SCAN then relaxed the other. Longer repeats and other packings weren't searched, so it needn't be the lowest form, and a real film might reconstruct or break up. r²SCAN's relaxation has 0.1 eV of smearing, and k-points that span 40 Å or more. With those it also tried a start with parallel moments and one with mixed signs. No moment of 0.1 μB stayed that lowers the cell by 3 meV, so the final runs start with no spin.", "tests": "Our sums gave free electrons' exact conductance within 1% in one, two and three dimensions, but they can miscount at a node or a small gap, usually upwards, unless the mesh there is very fine. Several metals' bulk conductances are within about 1% of those that a second code, our DFT code, gave by another method, and CoSi's and CuAl2's within 3%. A finer mesh moved most tested bulks' by at most about 1%. In seven films, of Cu, Ru, Mo, NiAl, MoP, CoSi and NbAs, a cutoff of 600 eV, 5 Å more vacuum, denser k-points or a finer mesh for the bands moved r²SCAN's conductance by at most 1.1%, its excess energy by 0.4% and its work function by 0.03 eV (0.7%). ", "lab_check": "The conductance hasn't been checked against measurements. The work functions missed our check, on 24 clean faces of ten elements, in films of 1.5 nm or more, against Derry, Kern and Worth's recommended values (as arXiv:1902.07811 quotes them). On average r²SCAN's were 0.28 eV (5.9%) off, PBEsol's 0.20 eV (4.2%) and RPBE's 0.41 eV (8.7%), mostly too low, where our mark was 5%. Their changes between faces were 38 to 43% off, against a mark of 35%, though about 89% had the right sign.", "results": {"r²SCAN": {"ballistic_conductance_along": {"[1-1-1]": {"in_quanta_of_2e2_over_h_per_nm_of_width": 41.8, "per_area_of_the_cross_section_per_fOhm_m2": 1.38, "the_bulk's_per_fOhm_m2": 1.71, "over_the_bulk's": 0.811, "quanta_with_the_chemical_potential_shifted_by_eV": {"-0.2": 45.2, "-0.1": 43.3, "+0.1": 39.6, "+0.2": 36.9}, "conductivity_over_the_bulk's_if_all_states_had_one_lifetime": 0.653}, "[001]": {"in_quanta_of_2e2_over_h_per_nm_of_width": 50.0, "per_area_of_the_cross_section_per_fOhm_m2": 1.66, "the_bulk's_per_fOhm_m2": 1.76, "over_the_bulk's": 0.94, "quanta_with_the_chemical_potential_shifted_by_eV": {"-0.2": 53.3, "-0.1": 51.5, "+0.1": 47.5, "+0.2": 44.2}, "conductivity_over_the_bulk's_if_all_states_had_one_lifetime": 0.852}}, "density_of_states_at_the_chemical_potential_per_eV_and_atom_of_the_conductor": 1.27, "the_bulk's_density_of_states": 1.22, "work_function_eV": 4.84, "excess_energy_eV_per_atom": 0.246, "excess_energy_per_nominal_surface_J_m2": 2.55}, "PBEsol": {"lengths_scaled_by": 0.992, "ballistic_conductance_along": {"[1-1-1]": {"in_quanta_of_2e2_over_h_per_nm_of_width": 43.0, "per_area_of_the_cross_section_per_fOhm_m2": 1.44, "the_bulk's_per_fOhm_m2": 1.8, "over_the_bulk's": 0.798, "quanta_with_the_chemical_potential_shifted_by_eV": {"-0.2": 47.0, "-0.1": 45.4, "+0.1": 40.3, "+0.2": 38.3}, "conductivity_over_the_bulk's_if_all_states_had_one_lifetime": 0.637}, "[001]": {"in_quanta_of_2e2_over_h_per_nm_of_width": 51.4, "per_area_of_the_cross_section_per_fOhm_m2": 1.72, "the_bulk's_per_fOhm_m2": 1.85, "over_the_bulk's": 0.928, "quanta_with_the_chemical_potential_shifted_by_eV": {"-0.2": 55.2, "-0.1": 53.8, "+0.1": 47.9, "+0.2": 44.8}, "conductivity_over_the_bulk's_if_all_states_had_one_lifetime": 0.833}}, "density_of_states_at_the_chemical_potential_per_eV_and_atom_of_the_conductor": 1.32, "the_bulk's_density_of_states": 1.26, "work_function_eV": 4.83, "excess_energy_eV_per_atom": 0.247, "excess_energy_per_nominal_surface_J_m2": 2.59}, "RPBE": {"lengths_scaled_by": 1.0092, "ballistic_conductance_along": {"[1-1-1]": {"in_quanta_of_2e2_over_h_per_nm_of_width": 41.6, "per_area_of_the_cross_section_per_fOhm_m2": 1.37, "the_bulk's_per_fOhm_m2": 1.69, "over_the_bulk's": 0.808, "quanta_with_the_chemical_potential_shifted_by_eV": {"-0.2": 45.1, "-0.1": 43.6, "+0.1": 39.4, "+0.2": 36.5}, "conductivity_over_the_bulk's_if_all_states_had_one_lifetime": 0.648}, "[001]": {"in_quanta_of_2e2_over_h_per_nm_of_width": 49.7, "per_area_of_the_cross_section_per_fOhm_m2": 1.63, "the_bulk's_per_fOhm_m2": 1.74, "over_the_bulk's": 0.937, "quanta_with_the_chemical_potential_shifted_by_eV": {"-0.2": 53.2, "-0.1": 51.6, "+0.1": 46.9, "+0.2": 43.3}, "conductivity_over_the_bulk's_if_all_states_had_one_lifetime": 0.845}}, "density_of_states_at_the_chemical_potential_per_eV_and_atom_of_the_conductor": 1.38, "the_bulk's_density_of_states": 1.33, "work_function_eV": 4.61, "excess_energy_eV_per_atom": 0.219, "excess_energy_per_nominal_surface_J_m2": 2.22}, "PBEsol+SOC": {"lengths_scaled_by": 0.992, "ballistic_conductance_along": {"[1-1-1]": {"in_quanta_of_2e2_over_h_per_nm_of_width": 42.4, "per_area_of_the_cross_section_per_fOhm_m2": 1.41, "the_bulk's_per_fOhm_m2": 1.81, "over_the_bulk's": 0.779, "quanta_with_the_chemical_potential_shifted_by_eV": {"-0.2": 45.9, "-0.1": 44.3, "+0.1": 39.2, "+0.2": 36.9}, "conductivity_over_the_bulk's_if_all_states_had_one_lifetime": 0.61}, "[001]": {"in_quanta_of_2e2_over_h_per_nm_of_width": 51.5, "per_area_of_the_cross_section_per_fOhm_m2": 1.72, "the_bulk's_per_fOhm_m2": 1.86, "over_the_bulk's": 0.923, "quanta_with_the_chemical_potential_shifted_by_eV": {"-0.2": 55.1, "-0.1": 53.8, "+0.1": 47.3, "+0.2": 44.3}, "conductivity_over_the_bulk's_if_all_states_had_one_lifetime": 0.821}}, "density_of_states_at_the_chemical_potential_per_eV_and_atom_of_the_conductor": 1.36, "the_bulk's_density_of_states": 1.3}}, "agreement_on_the_conductance_per_area": {"[1-1-1]": {"range_across_methods_as_percent_of_their_mean": 5, "it_is": "below the bulk's in every method"}, "[001]": {"range_across_methods_as_percent_of_their_mean": 5, "it_is": "below the bulk's in every method"}}, "inside_the_film": {"about": "In r²SCAN. The shares of the conductance along [1-1-1] weigh each state by its projections on the atoms' spheres, which favour d orbitals.", "layers": 10, "spacings_of_the_top_layers_in_the_bulk_and_here_A": [[2.34, 2.231], [2.34, 2.344], [2.34, 2.334]], "percent_of_the_conductance_by_layer_from_the_top": [["Ta", 10.3], ["Ta", 8.2], ["Ta", 10.2], ["Ta", 10.6], ["Ta", 10.6], ["Ta", 10.6], ["Ta", 10.6], ["Ta", 10.2], ["Ta", 8.2], ["Ta", 10.3]]}, "structure_in_r²SCAN": {"repeat_A": [[2.8655, 0.0, 0.0], [-0.9551, 2.7016, 0.0]], "currents'_directions": {"[1-1-1]": [1.0, 0.0, 0.0], "[001]": [0.577, 0.816, 0.0]}, "atoms_A": [["Ta", 0.955, 1.351, 7.629], ["Ta", 0.0, 0.0, 9.86], ["Ta", 0.955, 1.351, 12.203], ["Ta", 0.0, 0.0, 14.538], ["Ta", 0.955, 1.351, 16.881], ["Ta", 0.0, 0.0, 19.219], ["Ta", 0.955, 1.351, 21.562], ["Ta", 0.0, 0.0, 23.897], ["Ta", 0.955, 1.351, 26.24], ["Ta", 0.0, 0.0, 28.471]]}, "run_times": ["r²SCAN relaxation of a bulk crystal, in VASP, 2 runs (1 atoms): 11 to 31 s each on 16 vCPUs (AMD EPYC, Intel Xeon).", "r²SCAN bands of a bulk crystal, in VASP (1 atoms): 319 s on 16 vCPUs (Intel Xeon).", "PBEsol relaxation of a bulk crystal, in VASP, 2 runs (1 atoms): 5 to 12 s each on 16 vCPUs (AMD EPYC, Intel Xeon).", "PBEsol bands of a bulk crystal, in VASP (1 atoms): 77 s on 16 vCPUs (AMD EPYC).", "RPBE relaxation of a bulk crystal, in VASP, 2 runs (1 atoms): 8 to 14 s each on 16 vCPUs (AMD EPYC).", "RPBE bands of a bulk crystal, in VASP (1 atoms): 88 s on 16 vCPUs (AMD EPYC).", "PBEsol bands with spin–orbit coupling of a bulk crystal, in VASP (1 atoms): 309 s on 16 vCPUs (Intel Xeon).", "PBEsol relaxation of a film, in VASP, 2 runs (10 atoms): 695 to 816 s each on 16 vCPUs (AMD EPYC).", "r²SCAN relaxation of a film, in VASP (10 atoms): 1,721 s on 16 vCPUs (Intel Xeon).", "r²SCAN single point of a film, in VASP, 2 runs (10 atoms): 1,268 to 2,499 s each on 16 vCPUs (AMD EPYC).", "r²SCAN bands of a film, in VASP (10 atoms): 11,507 s on 16 vCPUs (AMD EPYC).", "r²SCAN single point of a bulk crystal, in VASP (1 atoms): 79 s on 16 vCPUs (AMD EPYC).", "PBEsol bands of a film, in VASP (10 atoms): 4,414 s on 16 vCPUs (AMD EPYC).", "PBEsol single point of a bulk crystal, in VASP (1 atoms): 53 s on 16 vCPUs (AMD EPYC).", "RPBE bands of a film, in VASP (10 atoms): 4,536 s on 16 vCPUs (AMD EPYC).", "RPBE single point of a bulk crystal, in VASP (1 atoms): 39 s on 16 vCPUs (AMD EPYC).", "PBEsol bands with spin–orbit coupling of a film, in VASP (10 atoms): 19,329 s on 16 vCPUs (AMD EPYC)."]}